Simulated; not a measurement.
{"series": "Rh on Zn's site in different crystals", "what_changes": "the host, in order of its band gap", "about": "These values are gathered from the members' own records, and the series may have further members that aren't given here. A pair of members is compared in the methods that have both. The methods disagree on it if two put it in opposite orders, each by more than any stated margin, and it's otherwise too close to tell if one is within that margin. Signs are counted likewise. A percentage is null where the mean size is within the margin. Agreement between methods doesn't show that they're right.", "quantities": [{"quantity": "the donor level, at which it stops being positive, in eV below the conduction-band bottom", "methods_and_checks": ["Each member is one guest atom in a supercell at one k-point, corrected for the cell's size, and usually by a larger cell in r²SCAN, which in narrow gaps has four. With VASP its structures were searched for in PBEsol and relaxed in r²SCAN, with rVV10 where that is named. The hybrids HSE06 and DD-RSH-CAM, in our DFT code, start mainly from those and from each other's, and r²SCAN's levels are set against HSE06's band edges, so the three aren't independent. Spin–orbit coupling is left out. Where an element has several sites, members may be on different ones. A value that isn't settled is left out, and the members' own records have further doubts. On 104 measured levels r²SCAN was 14% of the gap off on average, which passed our mark. It missed on 3d metals on a site and in Ge. On 105 measured levels HSE06 was 13% of the gap off on average, which passed our mark. It missed on 3d metals on a site, on interstitials and in Ge. On 98 measured levels DD-RSH-CAM was 16% of the gap off on average, which passed our mark. It missed on 3d metals on a site, on interstitials, in Ge, on single acceptors, on interstitial hydrogen and on 3d metals. The tests of the method as it's run here weren't blind: the calculation, and our rules for which values count, were refined after results on those cases had been seen, though nothing was fitted to them. In earlier blind tests against measurement, all three passed our mark on hydrogen and missed it on single donors, and r²SCAN passed it on 3d metals and missed it on single acceptors. A level in the gap is never negative, so the tally of signs says nothing here."], "members": [{"member": "ZnO (P6_3mc)", "note": "It was also given starting structures that our other runs suggested, which other members may have lacked.", "r²SCAN": 1.03, "HSE06": 1.12, "DD-RSH-CAM": 1.9}, {"member": "ZnInGaO4 (R3m)", "r²SCAN": 0.06, "HSE06": 0.18, "DD-RSH-CAM": 0.63}, {"member": "ZnTe (F-43m)", "note": "It isn't settled in DD-RSH-CAM.", "r²SCAN+rVV10": 1.97, "HSE06": 2.24}, {"member": "ZnSe (F-43m)", "r²SCAN": 1.9, "HSE06": 2.15, "DD-RSH-CAM": 2.8}, {"member": "MgZn7Se8 (F-43m)", "r²SCAN": 1.94, "HSE06": 2.21, "DD-RSH-CAM": 2.92}, {"member": "MgZn3Se4 (P-43m)", "r²SCAN": 2.05, "HSE06": 2.25, "DD-RSH-CAM": 3.0}, {"member": "Zn4SeS3 (P-43m)", "r²SCAN": 2.35, "HSE06": 2.55, "DD-RSH-CAM": 3.15}, {"member": "MgZnSe2 (P-4m2)", "r²SCAN+rVV10": 2.23, "HSE06": 2.42, "DD-RSH-CAM": 3.27}, {"member": "MgZnO2 (Pmc2_1)", "r²SCAN": 1.73, "HSE06": 1.82, "DD-RSH-CAM": 2.87}, {"member": "ZnS (F-43m)", "r²SCAN": 2.65, "HSE06": 2.9, "DD-RSH-CAM": 3.52}], "agreement": {"margin": 0.05, "all methods": {"on_each_member's_sign": {"agree": 10, "disagree": 0}, "on_each_pair's_order": {"agree": 32, "disagree": 2, "too_close_to_tell": 3}}, "DD-RSH-CAM against HSE06": {"on_each_member's_sign": {"agree": 9, "disagree": 0}, "on_each_pair's_order": {"agree": 32, "disagree": 2, "too_close_to_tell": 2}, "mean_difference": 0.718, "mean_absolute_difference_as_percent_of_the_mean_size": 36.7, "mean_absolute_difference_in_changes_between_members_as_percent_of_their_mean_size": 21.7}, "r²SCAN against HSE06": {"on_each_member's_sign": {"agree": 8, "disagree": 0}, "on_each_pair's_order": {"agree": 26, "disagree": 0, "too_close_to_tell": 2}, "mean_difference": -0.184, "mean_absolute_difference_as_percent_of_the_mean_size": 9.7, "mean_absolute_difference_in_changes_between_members_as_percent_of_their_mean_size": 8.9}, "r²SCAN+rVV10 against HSE06": {"on_each_member's_sign": {"agree": 2, "disagree": 0}, "on_each_pair's_order": {"agree": 1, "disagree": 0}, "mean_difference": -0.23, "mean_absolute_difference_as_percent_of_the_mean_size": 9.9, "mean_absolute_difference_in_changes_between_members_as_percent_of_their_mean_size": 44.4}}}, {"quantity": "the acceptor level, at which it turns negative, in eV above the valence-band top", "methods_and_checks": ["Each member is one guest atom in a supercell at one k-point, corrected for the cell's size, and usually by a larger cell in r²SCAN, which in narrow gaps has four. With VASP its structures were searched for in PBEsol and relaxed in r²SCAN, with rVV10 where that is named. The hybrids HSE06 and DD-RSH-CAM, in our DFT code, start mainly from those and from each other's, and r²SCAN's levels are set against HSE06's band edges, so the three aren't independent. Spin–orbit coupling is left out. Where an element has several sites, members may be on different ones. A value that isn't settled is left out, and the members' own records have further doubts. On 104 measured levels r²SCAN was 14% of the gap off on average, which passed our mark. It missed on 3d metals on a site and in Ge. On 105 measured levels HSE06 was 13% of the gap off on average, which passed our mark. It missed on 3d metals on a site, on interstitials and in Ge. On 98 measured levels DD-RSH-CAM was 16% of the gap off on average, which passed our mark. It missed on 3d metals on a site, on interstitials, in Ge, on single acceptors, on interstitial hydrogen and on 3d metals. The tests of the method as it's run here weren't blind: the calculation, and our rules for which values count, were refined after results on those cases had been seen, though nothing was fitted to them. In earlier blind tests against measurement, all three passed our mark on hydrogen and missed it on single donors, and r²SCAN passed it on 3d metals and missed it on single acceptors. A level in the gap is never negative, so the tally of signs says nothing here."], "members": [{"member": "ZnO (P6_3mc)", "note": "None was found in r²SCAN and HSE06. None is counted, though there may be one, in DD-RSH-CAM. It was also given starting structures that our other runs suggested, which other members may have lacked."}, {"member": "ZnInGaO4 (R3m)", "note": "None is counted, though there may be one, in each method."}, {"member": "ZnTe (F-43m)", "note": "It isn't settled in DD-RSH-CAM.", "r²SCAN+rVV10": 1.24, "HSE06": 1.14}, {"member": "ZnSe (F-43m)", "r²SCAN": 1.92, "HSE06": 1.85, "DD-RSH-CAM": 2.22}, {"member": "MgZn7Se8 (F-43m)", "r²SCAN": 2.06, "HSE06": 2.03, "DD-RSH-CAM": 2.42}, {"member": "MgZn3Se4 (P-43m)", "r²SCAN": 2.15, "HSE06": 2.07, "DD-RSH-CAM": 2.49}, {"member": "Zn4SeS3 (P-43m)", "r²SCAN": 2.19, "HSE06": 2.14, "DD-RSH-CAM": 2.62}, {"member": "MgZnSe2 (P-4m2)", "r²SCAN+rVV10": 2.25, "HSE06": 2.17, "DD-RSH-CAM": 2.64}, {"member": "MgZnO2 (Pmc2_1)", "note": "None was found in r²SCAN and HSE06.", "DD-RSH-CAM": 5.61}, {"member": "ZnS (F-43m)", "r²SCAN": 2.39, "HSE06": 2.34, "DD-RSH-CAM": 2.86}], "agreement": {"margin": 0.05, "all methods": {"on_each_member's_sign": {"agree": 7, "disagree": 0}, "on_each_pair's_order": {"agree": 13, "disagree": 0, "too_close_to_tell": 3}}, "DD-RSH-CAM against HSE06": {"on_each_member's_sign": {"agree": 6, "disagree": 0}, "on_each_pair's_order": {"agree": 13, "disagree": 0, "too_close_to_tell": 2}, "mean_difference": 0.442, "mean_absolute_difference_as_percent_of_the_mean_size": 21.0, "mean_absolute_difference_in_changes_between_members_as_percent_of_their_mean_size": 36.4}, "r²SCAN against HSE06": {"on_each_member's_sign": {"agree": 5, "disagree": 0}, "on_each_pair's_order": {"agree": 8, "disagree": 0, "too_close_to_tell": 2}, "mean_difference": 0.056, "mean_absolute_difference_as_percent_of_the_mean_size": 2.7, "mean_absolute_difference_in_changes_between_members_as_percent_of_their_mean_size": 11.0}, "r²SCAN+rVV10 against HSE06": {"on_each_member's_sign": {"agree": 2, "disagree": 0}, "on_each_pair's_order": {"agree": 1, "disagree": 0}, "mean_difference": 0.09, "mean_absolute_difference_as_percent_of_the_mean_size": 5.4, "mean_absolute_difference_in_changes_between_members_as_percent_of_their_mean_size": 1.9}}}, {"quantity": "formation energy from the elements at 0 K, with the Fermi level in mid-gap, in eV", "methods_and_checks": ["The guest comes from its element at 0 K, and any atom that it replaces returns to its own, so no compound limits their chemical potentials. The Fermi level is in the middle of HSE06's gap, and each method has its own lowest charge there. The elements have r²SCAN's structures and magnetic orders in each method, but for weak moments and moves worth under 0.05 eV, and any change that r²SCAN found in a larger supercell is added in each. Unless it's noted otherwise, the r²SCAN and rev-vdW-DF2 values are VASP's, shifted by our DFT code's difference from it on single points in r²SCAN. The HSE06 value comes from the same code and supercells as its levels, with no dispersion forces. The rev-vdW-DF2 value comes from single points in VASP on r²SCAN's structures and spins, at each charge within 0.5 eV of the lowest in r²SCAN. HSE06's and rev-vdW-DF2's formation energies haven't been checked against measurements."], "members": [{"member": "ZnO (P6_3mc)", "note": "HSE06's value rests on elemental Rh, and a hybrid is poorly suited to a metal with partly filled d bands. It was also given starting structures that our other runs suggested, which other members may have lacked.", "r²SCAN": 3.64, "HSE06": 3.32, "rev-vdW-DF2": 3.81}, {"member": "ZnInGaO4 (R3m)", "note": "The charge in mid-gap is +1 in r²SCAN, +1 in HSE06, +2 in rev-vdW-DF2. HSE06's value rests on elemental Rh, and a hybrid is poorly suited to a metal with partly filled d bands.", "r²SCAN": 2.55, "HSE06": 2.21, "rev-vdW-DF2": 2.63}, {"member": "ZnTe (F-43m)", "note": "The charge in mid-gap is 0 in r²SCAN+rVV10, −1 in HSE06, 0 in rev-vdW-DF2. HSE06's value rests on elemental Rh, and a hybrid is poorly suited to a metal with partly filled d bands.", "r²SCAN+rVV10": 1.99, "HSE06": 1.56, "rev-vdW-DF2": 2.17}, {"member": "ZnSe (F-43m)", "note": "HSE06's value rests on elemental Rh, and a hybrid is poorly suited to a metal with partly filled d bands.", "r²SCAN": 2.43, "HSE06": 2.01, "rev-vdW-DF2": 2.73}, {"member": "MgZn7Se8 (F-43m)", "note": "HSE06's value rests on elemental Rh, and a hybrid is poorly suited to a metal with partly filled d bands.", "r²SCAN": 2.42, "HSE06": 1.99, "rev-vdW-DF2": 2.75}, {"member": "MgZn3Se4 (P-43m)", "note": "HSE06's value rests on elemental Rh, and a hybrid is poorly suited to a metal with partly filled d bands.", "r²SCAN": 2.48, "HSE06": 2.03, "rev-vdW-DF2": 2.82}, {"member": "Zn4SeS3 (P-43m)", "note": "HSE06's value rests on elemental Rh, and a hybrid is poorly suited to a metal with partly filled d bands.", "r²SCAN": 2.52, "HSE06": 2.09, "rev-vdW-DF2": 2.85}, {"member": "MgZnSe2 (P-4m2)", "note": "HSE06's value rests on elemental Rh, and a hybrid is poorly suited to a metal with partly filled d bands.", "r²SCAN+rVV10": 2.62, "HSE06": 2.08, "rev-vdW-DF2": 2.89}, {"member": "MgZnO2 (Pmc2_1)", "note": "HSE06's value rests on elemental Rh, and a hybrid is poorly suited to a metal with partly filled d bands.", "r²SCAN": 3.69, "HSE06": 3.31, "rev-vdW-DF2": 3.87}, {"member": "ZnS (F-43m)", "note": "HSE06's value rests on elemental Rh, and a hybrid is poorly suited to a metal with partly filled d bands.", "r²SCAN": 2.54, "HSE06": 2.13, "rev-vdW-DF2": 2.87}], "agreement": {"margin": 0.1, "all methods": {"on_each_member's_sign": {"agree": 10, "disagree": 0}, "on_each_pair's_order": {"agree": 25, "disagree": 4, "too_close_to_tell": 16}}, "rev-vdW-DF2 against HSE06": {"on_each_member's_sign": {"agree": 10, "disagree": 0}, "on_each_pair's_order": {"agree": 25, "disagree": 4, "too_close_to_tell": 16}, "mean_difference": 0.666, "mean_absolute_difference_as_percent_of_the_mean_size": 29.3, "mean_absolute_difference_in_changes_between_members_as_percent_of_their_mean_size": 26.8}, "r²SCAN against HSE06": {"on_each_member's_sign": {"agree": 8, "disagree": 0}, "on_each_pair's_order": {"agree": 16, "disagree": 0, "too_close_to_tell": 12}, "mean_difference": 0.398, "mean_absolute_difference_as_percent_of_the_mean_size": 16.7, "mean_absolute_difference_in_changes_between_members_as_percent_of_their_mean_size": 9.3}, "r²SCAN+rVV10 against HSE06": {"on_each_member's_sign": {"agree": 2, "disagree": 0}, "on_each_pair's_order": {"agree": 1, "disagree": 0}, "mean_difference": 0.485, "mean_absolute_difference_as_percent_of_the_mean_size": 26.6, "mean_absolute_difference_in_changes_between_members_as_percent_of_their_mean_size": 21.2}}}]}